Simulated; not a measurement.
{"formula": "Y3CoZn2", "space_group": "Pnma", "property": "magnetic ground state among collinear orders", "method": {"name": "r²SCAN", "program": "dft", "known_error": "On metals of V to Ni other than oxides and halides in our tests, it told rightly whether a magnet has a net moment or is an antiferromagnet in 82 of 96, made strong magnets' net moments 14% too large on average, and gave moments to 13 of 22 that have no magnetic order. Its competing phases and elements may have used any of our builds. Put on one zero, their energies agreed within 0.13 meV per atom in nine of ten, but about one magnetic run in fifty ended in another state."}, "notes": ["The moments are spins alone, and a site's is that within a sphere whose radius is about 0.4 of its atom's shortest bond.", "A label such as Y1 counts that element's sites, in the structure's order.", "r²SCAN puts the magnetic metals Cr, Fe and Co too low in energy beside many of their compounds, so one that has been made can seem unstable, most of all where that element is among its competing phases.", "Plain r²SCAN's moments in the antiferromagnetic metals that we tested were about right where the measured ones are large, but 1 to 2 μB too high where those are about 2 μB or less. Plain r²SCAN also gives moments, small or large, to many metals that have no magnetic order."], "caution": "Some of these results are doubtful; see the notes after them.", "values": {"magnetic_order": "antiferromagnetic", "kind_of_order_is_decided_in_this_method": true, "net_moment_μB_per_formula_unit": 0.0, "site_moments_μB": {"Y1": [0.06, -0.06], "Y2": [0.06, -0.06], "Y3": [0.04, -0.04], "Co": [1.55, -1.55]}, "list_of_orders": [{"order": "the ground state's order (spins opposed in all of the Co–Co pairs at 4.71 Å, all at 5.54 Å and none at 6.81 Å)", "energy_meV_per_magnetic_atom": -12.8}, {"order": "spins opposed in none of the Co–Co pairs at 4.71 Å, all at 5.54 Å and all at 6.81 Å", "energy_meV_per_magnetic_atom": -3.8}, {"order": "spins opposed in half of the Co–Co pairs at 4.71 Å, half at 5.54 Å and all at 6.81 Å", "energy_meV_per_magnetic_atom": -0.4}, {"order": "spins opposed in none of the Co–Co pairs at 4.71 Å, half at 5.54 Å and half at 6.81 Å", "energy_meV_per_magnetic_atom": 0.0}, {"order": "parallel spins", "energy_meV_per_magnetic_atom": 0}]}, "structure": {"cell": {"a": 12.435, "b": 4.933, "c": 8.58}, "sites": [["Y", "4c", 0.0843, 0.25, 0.0916], ["Y", "4c", 0.2506, 0.25, 0.7514], ["Y", "4c", 0.4146, 0.25, 0.0762], ["Co", "4c", 0.1501, 0.25, 0.4147], ["Zn", "4c", 0.3433, 0.25, 0.4173], ["Zn", "4c", 0.501, 0.25, 0.7537]], "relaxed_in": "r²SCAN", "starting_structure": "a calculated one from the Alexandria database"}, "ground_state": {"method": "r²SCAN", "program": "dft", "energy_above_hull_meV_per_atom": 29}, "notes_on_the_results": {"notes": ["By their coarse meshes of k-points, the list's energies can be several meV off.", "The crystal's relaxation moved far from the starting structure.", "Spins are opposed in all of the Co–Co pairs at 4.71 Å and in none at 4.93 Å. The spins form alternating (100) layers, 2.5 to 3.7 Å apart.", "This is the lowest state found from 16 collinear starts. The list's distances and energies, per Co, are from rougher runs with fewer k-points, on the structure relaxed from parallel spins. With the two compared states relaxed and with the full k-points, this state lies 14.8 meV per Co below parallel spins. The list leaves out further states, from +2.4 up.", "By our own fit to the orders' energies, the couplings compete. So a non-collinear order, which this search leaves out, may be lower."]}}